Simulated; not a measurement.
{"formula": "AgMg2GaS4", "space_group": "I-42m", "property": "point defect", "of": {"defect": "N on S's site"}, "method": {"name": "r²SCAN supercell at one k-point, searched from several starting structures in PBEsol, corrected for its size, and set against HSE06's band edges", "program": "VASP 6.6.1, with our DFT code for the band edges and the permittivity, and pydefect 0.10.1 for the correction", "known_error": "Twenty-four acceptors' levels were 0.26 eV from measured ones on average, and mostly too deep, and localised holes were up to 0.8 eV too deep; formation energies were 0.5 eV off for Schottky and Frenkel pairs, nearly all in halides, and a like calculation of neutral oxygen vacancies was 0.8 eV off."}, "notes": ["N₂ is taken as no richer than at 1000 K and 1 bar, and all else is at 0 K.", "The remaining notes are on the crystal's structure and ground state.", "r²SCAN puts Cu's and Ag's filled d levels too high, so such a compound's gap is typically 0.6 to 1.1 eV too narrow, and can close."], "caution": "Some of these results are doubtful; see the notes after them.", "structure": {"cell": {"a": 5.737, "c": 10.749}, "sites": [["Ag", "2a", 0, 0, 0], ["Mg", "4d", 0, 0.5, 0.25], ["Ga", "2b", 0, 0, 0.5], ["S", "8i", 0.2285, 0.2285, 0.3763]], "relaxed_in": "r²SCAN", "starting_structure": "a calculated one from the Alexandria database"}, "values": {"host_band_gap_eV": 3.27, "stable_charges": [0, -1], "further_charges_may_be_stable": true, "transition_levels": [{"charges": "0/-1", "above_valence_band_eV": 1.1, "below_conduction_band_eV": 2.16, "kind": "hole localised at the defect"}], "formation_energy_with_fermi_level_at_valence_band_top_eV": {"+2": 3.65, "+1": 4.03, "0": 3.25, "-1": 4.35}, "formation_energy_with_fermi_level_in_mid_gap_eV": 2.72, "growth_for_these_energies": {"favours_the_defect": "most", "chemical_potentials_from_elements_at_0_K_eV": {"N": -1.03, "S": -0.84}, "in_equilibrium_with": ["the phases into which the crystal would decompose, in its place", "elemental Ag", "N₂ gas at 1000 K and 1 bar", "solid MgS from the Materials Project", "solid AgGaS₂ from the Materials Project", "solid MgGa₂S₄ from the Materials Project"]}, "unpaired_electrons": {"0": 1, "-1": 0}, "capture_of_a_carrier": {"charge_before": 0, "captures": "electron", "zero_phonon_line_eV": 2.16, "relaxation_energy_eV": 0.37, "mean_phonon_energy_meV": 43, "huang_rhys_factor": 8.8, "classical_barrier_to_nonradiative_capture_eV": 2.15, "emission_peak_if_radiative_eV": 1.79, "emission_width_at_300_K_eV": 0.36}}, "ground_state": {"method": "r²SCAN", "program": "our DFT code", "energy_above_hull_meV_per_atom": 12, "magnetic_order": "none"}, "notes_on_the_results": {"notes": ["Charges from +3 to −1 were calculated, in a supercell of 48 atoms whose images lie 10.5 Å apart. There, at one mean-value k-point, away from Γ, VASP relaxed 16 defect structures with PBEsol, and then, with r²SCAN, the best at each charge that the defect held. A relaxation stops, often at its first step in the second functional, once it is predicted to gain under 4 meV more in the first or 8 meV in the second, and that gain is counted. One that runs out of steps may have up to 50 meV left. The size correction (after Kumagai and Oba) uses a static permittivity of 7.3.", "Aligned by the mean electrostatic potential, HSE06's valence-band top lies 0.54 eV below r²SCAN's, and its conduction-band bottom 0.13 eV above r²SCAN's, whose gap is 2.60 eV with the supercell's settings. Unless it is said below, a deep level stays put while those edges move, so its depth changes by that edge's shift.", "At the level (0/−1) the hole is localised on and around one Ag (one with 1 N and 3 S neighbours). Its energy is taken from the orbital that it empties, in the distorted cell with that orbital filled, since r²SCAN would spread it out, and moves with the valence-band top from r²SCAN to HSE06. It isn't known whether the defect can turn positive, since no starting structure put a second hole into the first one's distortion.", "At a charge of −1, it has 1 Ga at 1.87 Å, 2 Mg at 2.02 Å and 1 Ag at 2.26 Å, where S had 1 Ga at 2.28 Å, 2 Mg at 2.45 Å and 1 Ag at 2.57 Å. At a charge of 0 the defect has the localised hole. 40% of its orbital is on one Ag, with 33% on one N nearby. The Ag's bond to N, of 2.26 Å, shortens by 0.05 Å, and its 3 bonds to S, of 2.70 Å, shorten by between 0.03 and 0.09 Å.", "At a charge of +3 it or the atoms near it can rearrange, but the best such structure that was found misses being stable by 0.76 eV where it comes nearest: it has 1 S at 1.71 Å, 1 Ga at 1.97 Å, 1 Mg at 2.18 Å and 1 Ag at 2.32 Å, where S had 1 Ga at 2.28 Å, 2 Mg at 2.45 Å and 1 Ag at 2.57 Å (of which 1 Mg is now 4.38 Å away), and lies 1.1 Å off the site, and one S atom has moved 1.1 Å towards the defect's site.", "These energies put the crystal 12 meV per atom above its competing phases of other formulas, which is within the functional's error, so it is taken as level with them, which narrows the chemical potentials' range or fixes them.", "At a charge of 0 the defect can capture an electron from the conduction-band bottom, which frees 2.16 eV. The atoms then move, by 2.3 amu^½ Å in mass-weighted distance, and give 0.37 eV to phonons, so the emission peaks at 1.79 eV. Of that relaxation, 0.14 eV is the correction for the cell's size, mostly for the ions' polarisation beyond it. The motion and its forces are only those within the cell. By the forces that set off that motion, the phonons' mean energy is 43 meV, and so the Huang–Rhys factor is 8.8. That makes the band 0.30 eV wide at half its height in the cold, and 0.36 eV at 300 K. The two states' parabolas cross 2.1 eV up, which is the classical barrier to capture without light. Any error in HSE06's gap passes into these energies. Stiff modes rule the phonons' mean energy, so the Huang–Rhys factor is a lower bound. In our tests in GaN, this method's emission peaks were 0.15 to 0.9 eV too low.", "By this method a hole also traps itself in the perfect crystal, by perhaps 0.17 eV, so no more than the rest of its depth binds it to the defect.", "These numbers aren't settled, and are only for information. With the Fermi level at the valence-band top, the formation energy came out at 4.01 eV at a charge of +3.", "Only the nearest neighbours are listed, so longer bonds may be left out. HSE06 often makes so wide a gap too narrow, by a few tenths of an eV or, in the widest, by over 2 eV, so levels may lie further from one edge or both than is given, and one just inside the true gap may be missed. The edges' error also passes into the formation energies of charged states, and of those with a shallow or localised carrier."]}, "run_times": {"this_property": ["Our DFT code, r²SCAN single point (8 atoms, 75 k-points): 8 s on 4 vCPUs (Intel Xeon Platinum 8488C).", "Our DFT code, HSE06 single point with band energies (8 atoms, 75 k-points, bands at 1 k-point): 30 s on 16 vCPUs (AMD EPYC).", "Our DFT code, r²SCAN single point with band energies (8 atoms, 5×5×5 k-mesh, bands at 4 k-points): 5 s on 4 vCPUs (Intel Xeon 6975P-C).", "Our DFT code, r²SCAN DFPT Γ-point phonons, permittivity and Born charges with their ground state (8 atoms, 5×5×5 k-mesh, further k-points of its own for the field's response): 43 s on 4 vCPUs (AMD EPYC 9R45).", "pydefect, finite-size charge corrections, 22 runs: 2 to 4 s each on 4 vCPUs (Intel Xeon), summing to 63 s.", "Its runs, timed or not, include those on the perfect crystal, and any on an element, but not those behind its hull of competing phases."]}}